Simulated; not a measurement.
{"formula": "YSc3Mg3", "space_group": "P6_3/m", "property": "magnetic moments under pressure", "method": {"name": "r²SCAN, from cells of slightly less and more volume with the shape and atoms relaxed, at 0 K", "program": "dft", "known_error": "In our tests of r²SCAN on three strongly magnetic metals, the net moment's fall with pressure was within 12% of the measured one in two of them, but three times too small in YFe₂, and in 29 crystals whose d ln m/d ln V was 1 or more, another meta-GGA found no magnetic order in half, and typically differed by a factor of two in the rest."}, "notes": ["The remaining notes are on the crystal's structure and ground state.", "r²SCAN can give a metal moments that are too large, or that the real one lacks, and can choose the wrong order."], "caution": "The crystal's structure or ground state is in some doubt; see the notes after the results.", "values": {"log_moment_slope_with_log_volume": 0.07, "hydrostatic_bulk_modulus_GPa": 47.1}, "structure": {"cell": {"a": 8.77, "c": 5.29}, "sites": [["Y", "2c", "1/3", "2/3", 0.25], ["Sc", "6h", 0.0262, 0.2273, 0.25], ["Mg", "6h", 0.471, 0.3827, 0.25]], "relaxed_in": "r²SCAN", "starting_structure": "a calculated one from the Alexandria database"}, "ground_state": {"method": "r²SCAN", "program": "dft", "energy_above_hull_meV_per_atom": 64, "magnetic_order": "antiferromagnetic", "kind_of_order_is_decided_in_this_method": false}, "notes_on_the_results": {"notes": ["With 2% less and more volume (steps of 0.02 in ln V), and the shape and atoms relaxed, in the same magnetic order, the pressure changes by +0.97 and −0.91 GPa, which is a bulk modulus of 47.1 GPa. Each 1% of volume changes a by 0.34% and c by 0.32%.", "The integral of the spin density's size, which is 0.43 μB per atom, changes by −0.16% when squeezed and by +0.14% when stretched, so d ln m/d ln V is 0.07.", "The remaining notes are on the crystal's structure and ground state.", "The magnetic order is undecided, since the lowest states are too close to rank with confidence.", "In its magnetic order, a distortion shifts atoms by up to 0.02 Å, which is averaged out in the structure that is given."]}, "run_times": {"this_property": ["r²SCAN relaxation in a fixed cell, 5 runs (28 atoms, 150 k-points, spin-polarised): from 68 s (1 step) to 4.0 min (4 steps) on 16 vCPUs (Intel Xeon), summing to 14 min."]}}